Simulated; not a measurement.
{"material": "amorphous Al₅₉Li₃₄Si₇ oxide", "nominal_atomic_percent": {"Al": 26.88, "Li": 15.49, "O": 54.44, "Si": 3.19}, "how_its_cells_were_made": "The learned potential PET-MAD-S 1.6 cooled 6 melts of about 99 atoms (starting temperature 3400 to 3800 K) at 94 to 110 K/ps, with its pressure corrected to DFT's, to 45% of their starting temperature, and then to 300 K in a few ps. VASP, in r²SCAN+rVV10 without spin, then relaxed each glass's atoms and volume at 0 K. Springs kept the hot anions from pairing. So fast a quench leaves more disorder than a real glass has, and the composition may really crystallise or unmix.", "cell": "Number 6 of 6. One cell's values scatter about the glass's.", "atoms_in_the_cell": {"Al": 27, "Li": 15, "O": 54, "Si": 3}, "structure": {"method": "A learned potential's quench, last relaxed in r²SCAN+rVV10 by our DFT code.", "cubic_cell_side_angstrom": 10.396, "positions_angstrom": {"Al": [[0.19, 6.91, 8.62], [9.58, 3.35, 5.32], [6.67, 4.0, 2.05], [9.08, 10.13, 1.81], [5.34, 6.88, 9.84], [9.85, 5.39, 3.25], [6.97, 4.72, 4.45], [0.9, 4.54, 6.8], [2.61, 4.25, 4.75], [9.68, 9.74, 9.27], [7.06, 9.07, 5.47], [9.47, 3.03, 1.25], [6.19, 9.91, 2.6], [1.73, 7.01, 5.79], [4.18, 8.75, 4.32], [8.44, 5.86, 0.6], [1.46, 3.33, 9.7], [2.71, 1.35, 5.02], [3.09, 2.34, 7.91], [7.11, 1.57, 4.32], [2.13, 0.19, 9.95], [6.02, 3.04, 6.81], [4.87, 10.09, 9.43], [1.55, 9.97, 7.2], [2.07, 6.59, 3.17], [10.2, 0.48, 4.51], [2.44, 0.53, 2.63]], "Li": [[6.43, 7.14, 2.19], [9.33, 8.92, 6.56], [7.26, 8.55, 10.37], [9.0, 3.06, 8.52], [8.94, 6.18, 6.11], [7.3, 0.94, 0.42], [9.25, 7.94, 3.83], [3.28, 7.85, 8.2], [1.95, 3.68, 2.09], [4.36, 5.08, 2.06], [5.77, 6.56, 6.67], [3.88, 8.49, 1.16], [3.89, 5.02, 7.62], [10.37, 7.6, 1.1], [4.98, 0.24, 6.35]], "O": [[5.05, 8.59, 2.77], [6.89, 6.57, 0.25], [5.08, 1.01, 0.19], [4.56, 3.19, 7.74], [1.87, 3.69, 8.0], [5.74, 0.22, 8.05], [2.33, 9.98, 1.2], [2.87, 7.6, 4.34], [8.15, 0.23, 9.2], [6.35, 4.65, 6.06], [8.97, 1.8, 4.75], [7.07, 3.17, 3.55], [5.38, 8.62, 10.17], [9.72, 6.08, 9.88], [0.02, 3.97, 2.41], [7.83, 10.12, 6.67], [9.66, 3.81, 7.0], [3.25, 9.73, 8.94], [2.54, 1.9, 9.58], [1.87, 6.85, 9.28], [4.83, 6.54, 8.24], [10.25, 2.91, 10.08], [2.57, 5.43, 6.07], [8.06, 4.14, 0.99], [0.6, 6.51, 4.15], [6.02, 1.73, 5.66], [4.0, 6.42, 0.57], [9.67, 8.33, 8.28], [1.31, 1.22, 3.85], [2.69, 0.98, 6.76], [3.18, 2.0, 1.99], [0.37, 6.26, 6.95], [8.13, 7.71, 5.38], [2.83, 5.02, 3.19], [0.28, 10.2, 6.02], [0.79, 0.08, 8.77], [7.36, 2.3, 7.83], [9.04, 6.53, 2.17], [5.67, 1.19, 2.6], [6.25, 5.46, 3.01], [8.82, 1.46, 1.62], [3.43, 10.37, 4.1], [9.92, 9.3, 0.53], [5.33, 8.74, 5.64], [2.12, 8.37, 6.81], [7.43, 9.56, 1.48], [3.52, 2.84, 4.95], [2.15, 4.56, 0.32], [0.91, 3.76, 5.13], [1.7, 6.95, 1.52], [5.22, 3.46, 1.29], [8.78, 4.84, 4.59], [7.11, 10.18, 4.08], [9.79, 9.68, 3.33]], "Si": [[2.4, 6.16, 0.25], [4.72, 1.93, 1.47], [7.29, 0.67, 7.86]]}}, "density": {"method": "The volume that VASP's r²SCAN+rVV10 gave after the learned potential's quench.", "known_error": "It was 4% from the measured density (root mean square) in 45 oxide glasses and dense films.", "g_per_cm3": 2.63}, "thermal_conductivity": {"method": "Calculated by the harmonic theory of Allen and Feldman, in r²SCAN+rVV10 without spin, by our plane-wave PAW DFT code. That relaxed the cell's atoms again at its volume, to 0.003 eV/Å, and found its force constants by perturbation theory, at 500 eV and Γ. They were interpolated to 4×4×4 wavevectors, with the long-ranged forces of the Born charges. A mode's diffusivity sums its couplings to the others by the heat flux, and we gave that sum's delta function a Gaussian's standard deviation of 1.4 meV, which is four spacings of the lower half of the modes. The modes have Bose–Einstein statistics, and the structure is frozen at every temperature. Anharmonicity, the long free paths of sound waves, any electrons' heat and a film's interfaces are left out.", "known_error": "It usually reads low, and it failed its check on films. For about 55 bulk oxide glasses at room temperature, it gave a median 0.8 of the measured value, and 0.65 to 1.1 for eight in ten. About a quarter of those were measured as diffusivities, which we multiplied by our own heat capacities. For 19 oxide and nitride films the median was 0.8 too, but that range was 0.5 to 1.6, and it predicted the changes between one laboratory's films no better than assuming none. In–Zn and In–Ga–Zn oxides read 0.45 to 0.75, and no oxide of Hf or Zr could be checked. Other temperatures are nearly unchecked, and the cold values can be much lower still, as Si₃N₄'s was at 100 K.", "at_300_k_w_per_m_k": 1.29, "along_x_y_and_z_at_300_k_w_per_m_k": [1.26, 1.24, 1.38], "by_temperature_w_per_m_k": {"100 K": 0.546, "150 K": 0.829, "200 K": 1.04, "250 K": 1.18, "300 K": 1.29, "400 K": 1.43, "500 K": 1.52, "600 K": 1.57}}, "dielectric_response": {"method": "Perturbation theory in r²SCAN+rVV10 by our DFT code, on a shifted 2×2×2 mesh, with the ions' part from the harmonic modes at Γ. One soft mode can dominate that part in a cell.", "known_error": "These weren't themselves checked against measurements. In 356 oxide cells both constants were a median 2% above those of a method in VASP, whose static constant erred by about 25% against measured oxides. That one was 1.6 to 1.8 times too high for five of nine films with much La or Zr, and only 0.4 to 0.6 of the four highest measured constants, those of Nb₂O₅, SrTa₂O₆, LaLuO₃ and a bismuth borate.", "electronic_dielectric_constant": 2.6, "static_dielectric_constant": 9.46, "mean_born_charges_e": {"Al": 2.56, "Li": 1.05, "O": -1.74, "Si": 3.07}}, "run_times": ["r²SCAN+rVV10 relaxation, perturbation theory with a field and Allen–Feldman sums in our DFT code (99 atoms): 273 s on 16 vCPUs (AMD EPYC)."]}